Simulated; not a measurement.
{"material": "amorphous Hf₅₇W₃₀La₈Ta₅ oxide", "family": "optical oxide films and glasses", "design": {"base": "Hf", "second": "W", "second_percent": 30, "third": "La", "third_percent": 8, "fourth": "Ta", "fourth_percent": 5}, "nominal_atomic_percent": {"Hf": 17.35, "La": 2.44, "O": 69.56, "Ta": 1.52, "W": 9.13}, "method": "One cell of this glass, which learned potentials quenched from the melt and DFT then relaxed. One cell's values scatter about the glass's. Springs kept the hot anions from pairing. So fast a quench leaves more disorder than a real glass has, and the composition may really crystallise or unmix. VASP then calculated the cells in r²SCAN+rVV10 at one k-point, without spin. A cell counts as relaxed if no force is over 0.15 eV/Å. A learned potential proposes how the ions follow a strain or a field, and directions in which it slides are pinned. That can leave one cell's modulus a fifth too high. The moduli are Voigt's averages, an upper bound. Neighbours are counted within 1.32 times the cation's usual distance to its three nearest anions, and their means are over the cations. The mean bond length averages each kind of bond's median. The formation energy is from the elements' crystals and molecules, whose runs had their own cutoff and k-meshes, with no correction. The electrons' responses are plain r²SCAN's. The spectrum is of independent electrons on a finer mesh, with the empty bands raised by HSE06's shift. Tauc's line is fitted where α is 30,000 to 200,000 per cm, and no gap is given where it ends well below the cells' lowest transitions. The index is at 633 nm, from ε∞ in a finite field, with that spectrum's dispersion.", "check_against_measurements": {"summary": "Against measurements on dense films and bulk glasses of oxides and oxynitrides, this method's mean error, and its root-mean-square error in a change, were: density 1% low and 5% (45 cases); Young's modulus 18% low and 21% (29 cases); index 1% high and 3% (34 cases); dielectric constant κ 3% low and 37% (76 cases); Tauc gap 13% low and 23% (31 cases, and 1 with no value). Over amorphous materials of all sorts, they were 1% high and 2% for 50 bond lengths, and 1% high and 13% for 53 coordination numbers. No formation energy or thermal conductivity was compared.", "properties": {"density": {"bar": "met", "least_change_taken_as_resolved": "12%"}, "Young's modulus": {"bar": "missed, with an error in a change of 21% (23% among films), against a bar of 11% and 64% for predicting no change", "least_change_taken_as_resolved": "26%"}, "refractive index": {"bar": "missed, with an error in a change of 4.1% among films, against a bar of 3.5% and 19% for predicting no change", "least_change_taken_as_resolved": "7%"}, "dielectric constant κ": {"bar": "missed, with an error in a change of 37% (45% among films), against a bar of 15% and 90% for predicting no change", "least_change_taken_as_resolved": "57%"}, "Tauc gap": {"bar": "missed, with an error in a change of 23%, against a bar of 9% and 39% for predicting no change", "least_change_taken_as_resolved": "26%"}, "mean bond length": {"bar": "missed, with an error in a change of 2.7% among films, against a bar of 2% and 22% for predicting no change", "least_change_taken_as_resolved": "4%"}, "mean coordination number": {"bar": "missed, with an error in a change of 13% (15% among films), against a bar of 10% and 69% for predicting no change", "least_change_taken_as_resolved": "17%"}}}, "atoms_in_the_cell": {"Hf": 17, "La": 3, "O": 68, "Ta": 1, "W": 9}, "density_g_per_cm3": 7.889, "youngs_modulus_gpa": 94.06, "mean_coordination": 6.033, "mean_bond_length_angstrom": 2.084, "formation_energy_ev_per_atom": -3.165, "static_dielectric_constant": 16.423, "refractive_index": 2.045, "tauc_gap_ev": 4.195, "bulk_modulus_gpa": 82.943, "shear_modulus_gpa": 35.873, "electronic_dielectric_constant": 4.021, "hse06_gap_between_levels_at_gamma_ev": 3.579, "failures": [], "structure_from_the_learned_potential": {"cubic_cell_side_angstrom": 11.069, "positions_angstrom": {"Hf": [[4.743, 3.307, 7.389], [6.794, 4.252, 10.148], [2.181, 2.125, 8.743], [1.545, 1.744, 5.155], [7.665, 7.24, 0.259], [10.133, 9.469, 10.48], [2.684, 2.856, 1.456], [4.805, 1.089, 10.852], [6.674, 10.033, 1.93], [8.429, 1.593, 0.045], [9.45, 4.572, 1.353], [4.697, 8.597, 10.69], [5.85, 0.298, 8.115], [6.097, 2.903, 2.072], [5.01, 6.044, 1.96], [7.42, 1.423, 5.026], [4.097, 3.379, 4.341]], "La": [[6.54, 6.126, 5.119], [10.073, 0.704, 7.785], [0.402, 7.34, 8.047]], "O": [[10.211, 5.366, 8.263], [6.434, 8.746, 5.547], [10.014, 2.951, 0.331], [8.598, 10.895, 5.957], [2.571, 8.33, 4.286], [4.99, 9.894, 3.326], [5.048, 10.237, 0.763], [4.328, 1.655, 1.697], [8.478, 3.065, 9.41], [8.274, 9.235, 0.725], [9.443, 0.282, 10.032], [9.528, 0.722, 1.749], [8.937, 2.36, 6.082], [4.646, 6.843, 3.708], [4.395, 1.659, 8.645], [0.771, 6.954, 1.978], [10.665, 9.363, 2.876], [5.756, 2.163, 3.949], [6.71, 1.002, 9.831], [4.398, 10.291, 7.009], [6.038, 5.853, 0.129], [10.75, 7.02, 4.485], [4.633, 10.347, 9.535], [6.238, 1.635, 6.662], [8.843, 8.334, 6.674], [10.945, 5.225, 11.067], [2.283, 10.399, 2.313], [5.989, 4.38, 8.423], [5.494, 3.048, 0.006], [2.199, 4.776, 0.904], [8.473, 5.412, 10.616], [1.834, 9.135, 7.014], [3.301, 8.287, 9.162], [0.27, 2.774, 9.045], [7.205, 9.856, 8.03], [8.287, 2.722, 3.729], [0.301, 0.625, 3.957], [6.525, 5.037, 2.823], [1.701, 6.576, 6.282], [1.106, 1.3, 7.055], [3.378, 2.427, 5.91], [2.855, 0.054, 4.892], [6.881, 0.951, 1.381], [0.393, 10.307, 0.599], [2.996, 3.781, 8.142], [2.912, 5.062, 4.511], [1.909, 5.983, 9.51], [4.298, 4.094, 2.294], [2.397, 2.606, 3.48], [4.399, 6.827, 6.325], [7.746, 3.435, 1.022], [3.365, 7.197, 0.599], [8.494, 8.151, 3.861], [0.481, 7.812, 10.589], [2.152, 11.046, 8.963], [7.447, 10.655, 3.822], [8.791, 5.093, 5.453], [10.182, 4.352, 3.161], [8.917, 7.791, 9.575], [6.431, 8.101, 9.795], [9.11, 6.706, 1.78], [0.202, 3.315, 5.329], [6.893, 6.773, 7.546], [10.601, 9.581, 8.576], [5.33, 4.283, 5.677], [6.069, 7.973, 1.437], [2.853, 1.974, 10.683], [0.964, 1.707, 1.56]], "Ta": [[10.141, 4.118, 9.593]], "W": [[10.438, 7.589, 2.903], [1.633, 6.366, 0.113], [9.569, 3.663, 4.804], [8.009, 9.312, 5.131], [0.124, 0.254, 2.126], [3.247, 9.921, 3.684], [3.052, 9.768, 8.108], [3.08, 6.701, 5.195], [7.728, 8.14, 8.205]]}}, "structure_relaxed_by_dft": {"cubic_cell_side_angstrom": 11.03, "positions_angstrom": {"Hf": [[4.725, 3.3, 7.362], [6.757, 4.23, 10.116], [2.178, 2.099, 8.701], [1.531, 1.74, 5.145], [7.648, 7.197, 0.27], [10.098, 9.444, 10.451], [2.675, 2.842, 1.455], [4.769, 1.07, 10.808], [6.653, 9.985, 1.933], [8.389, 1.573, 0.057], [9.397, 4.549, 1.377], [4.693, 8.549, 10.644], [5.834, 0.289, 8.074], [6.081, 2.872, 2.07], [4.942, 6.005, 1.917], [7.402, 1.434, 4.998], [4.076, 3.362, 4.329]], "La": [[6.495, 6.13, 5.055], [10.011, 0.716, 7.77], [0.368, 7.315, 7.999]], "O": [[10.161, 5.345, 8.248], [6.404, 8.731, 5.513], [9.971, 2.935, 0.338], [8.558, 10.877, 5.945], [2.517, 8.313, 4.257], [4.979, 9.861, 3.305], [5.048, 10.194, 0.747], [4.299, 1.622, 1.701], [8.44, 3.036, 9.378], [8.258, 9.19, 0.711], [9.412, 0.286, 9.998], [9.474, 0.697, 1.743], [8.899, 2.383, 6.064], [4.592, 6.821, 3.663], [4.373, 1.645, 8.61], [0.784, 6.895, 2.016], [10.641, 9.337, 2.816], [5.741, 2.156, 3.948], [6.68, 0.988, 9.802], [4.402, 10.243, 6.966], [5.991, 5.846, 0.097], [10.723, 7.063, 4.529], [4.627, 10.287, 9.482], [6.235, 1.642, 6.646], [8.839, 8.304, 6.617], [10.924, 5.191, 0.041], [2.255, 10.389, 2.301], [5.974, 4.368, 8.388], [5.46, 3.027, 0.013], [2.258, 4.784, 0.929], [8.449, 5.376, 10.593], [1.834, 9.075, 6.973], [3.309, 8.221, 9.125], [0.27, 2.752, 9.025], [7.221, 9.833, 7.994], [8.275, 2.744, 3.706], [0.295, 0.622, 3.946], [6.515, 5.056, 2.767], [1.673, 6.521, 6.259], [1.093, 1.277, 7.038], [3.362, 2.407, 5.902], [2.856, 0.054, 4.895], [6.852, 0.942, 1.393], [0.434, 10.32, 0.543], [2.976, 3.774, 8.12], [2.88, 5.036, 4.465], [1.903, 5.96, 9.49], [4.3, 4.051, 2.299], [2.376, 2.587, 3.473], [4.366, 6.815, 6.285], [7.71, 3.417, 1.01], [3.345, 7.201, 0.618], [8.46, 8.119, 3.82], [0.464, 7.79, 10.592], [2.155, 10.981, 8.94], [7.434, 10.632, 3.805], [8.757, 5.122, 5.445], [10.181, 4.386, 3.171], [8.919, 7.728, 9.553], [6.44, 8.073, 9.745], [9.085, 6.666, 1.778], [0.219, 3.341, 5.355], [6.902, 6.748, 7.499], [10.525, 9.531, 8.533], [5.306, 4.28, 5.645], [6.044, 7.94, 1.425], [2.827, 1.959, 10.648], [0.937, 1.736, 1.555]], "Ta": [[10.102, 4.093, 9.581]], "W": [[10.402, 7.562, 2.917], [1.619, 6.351, 0.131], [9.552, 3.691, 4.805], [7.997, 9.284, 5.116], [0.132, 0.251, 2.102], [3.23, 9.895, 3.666], [3.057, 9.708, 8.071], [3.038, 6.678, 5.159], [7.732, 8.106, 8.187]]}}, "run_times": ["melt and quench on the learned potential PET-MAD-S 1.6 (with VASP's single points, to correct its pressure), 6 runs (98 to 101 atoms): 6,732 to 13,010 s each on 4 vCPUs (AMD EPYC).", "r²SCAN+rVV10 relaxation in VASP, 6 runs (98 to 101 atoms): 915 to 8,811 s each on 16 vCPUs (AMD EPYC, Intel Xeon).", "r²SCAN response to a field in VASP, 4 runs (98 to 101 atoms): 4,141 to 4,626 s each on 16 vCPUs (AMD EPYC).", "a step, with no result, 2 runs: 5,800 to 7,852 s each on 16 vCPUs (AMD EPYC).", "r²SCAN+rVV10 force constants in VASP, 4 runs (98 to 101 atoms): 765 to 1,305 s each on 16 vCPUs (AMD EPYC, Intel Xeon).", "r²SCAN+rVV10 elastic constants in VASP, 6 runs (98 to 101 atoms): 1,422 to 5,495 s each on 16 vCPUs (AMD EPYC).", "HSE06 levels in VASP, 4 runs (98 to 101 atoms): 323 to 431 s each on 16 vCPUs (AMD EPYC, Intel Xeon).", "r²SCAN optical spectrum in VASP, 4 runs (98 to 101 atoms): 653 to 1,266 s each on 16 vCPUs (AMD EPYC, Intel Xeon)."]}